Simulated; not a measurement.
{"formula": "Ag2CuAsS4", "space_group": "I-4", "property": "point defect", "of": {"defect": "Ag vacancy", "site": ["Ag", "2c", 0, 0.5, 0.25]}, "method": {"name": "r²SCAN supercell at one k-point, searched from several starting structures in PBEsol, corrected for its size, and set against HSE06's band edges", "program": "VASP 6.6.1, with our DFT code for the band edges and the permittivity, and pydefect 0.10.1 for the correction"}, "notes": ["The remaining notes are on the crystal's structure and ground state.", "r²SCAN puts Cu's and Ag's filled d levels too high, so such a compound's gap is typically 0.6 to 1.1 eV too narrow, and can close."], "values": {"host_band_gap_eV": 1.34, "stable_charges": [0, -1], "transition_levels": [{"charges": "0/-1", "above_valence_band_eV": 0.1, "below_conduction_band_eV": 1.24, "kind": "shallow acceptor"}], "formation_energy_with_fermi_level_at_valence_band_top_eV": {"0": 0.88, "-1": 0.97}, "formation_energy_with_fermi_level_in_mid_gap_eV": 0.3, "growth_for_these_energies": {"favours_the_defect": "most", "chemical_potentials_from_elements_at_0_K_eV": {"Ag": -0.22}, "in_equilibrium_with": ["the phases into which the crystal would decompose, in its place", "solid AgS₂ (structure by analogy)", "solid Ag₇AsS₆ from the Materials Project", "solid Ag₃AsS₄ from the Materials Project"]}}, "structure": {"cell": {"a": 5.696, "c": 10.343}, "sites": [["Ag", "2a", 0, 0, 0], ["Ag", "2c", 0, 0.5, 0.25], ["Cu", "2b", 0, 0, 0.5], ["As", "2d", 0, 0.5, 0.75], ["S", "8g", 0.2045, 0.7426, 0.6251]], "relaxed_in": "r²SCAN", "starting_structure": "a calculated one from the Alexandria database"}, "ground_state": {"method": "r²SCAN", "program": "our DFT code", "energy_above_hull_meV_per_atom": 13, "magnetic_order": "none"}, "notes_on_the_results": {"notes": ["Charges from +1 to −1 were calculated, in a supercell of 48 atoms whose images lie 10.4 Å apart. There, at one mean-value k-point, away from Γ, VASP relaxed seven defect structures with PBEsol, and then, with r²SCAN, the best at each charge that the defect held. A relaxation stops, often at its first step in the second functional, once it is predicted to gain under 4 meV more in the first or 8 meV in the second, and that gain is counted. One that runs out of steps may have up to 50 meV left. The size correction (after Kumagai and Oba) uses a static permittivity taken as 12.3 to 12.5 by axis. In our DFT code's perturbation theory with r²SCAN a polar vibration is too near zero in frequency to fix the permittivity, and that vibration is taken as real and very soft. Of two sites it is on the one that is lowest at a charge of −1, by 0.13 eV in PBEsol. Its other charges were started only there, and on another site its levels may differ.", "Aligned by the mean electrostatic potential, HSE06's valence-band top lies 0.52 eV below r²SCAN's, and its conduction-band bottom 0.22 eV above r²SCAN's, whose gap is 0.60 eV with the supercell's settings. Unless it is said below, a deep level stays put while those edges move, so its depth changes by that edge's shift.", "The level (0/−1) is shallow: no deeper state of its hole was found by a search that began in PBEsol, and a hydrogen-like model with a calculated band mass of 1.1 free-electron masses binds it by roughly 0.097 eV.", "At a charge of −1, its 4 nearest S (at first 2.58 Å away) move about 0.1 Å inwards.", "These energies put the crystal 13 meV per atom above its competing phases of other formulas, which is within the functional's error, so it is taken as level with them, which narrows the chemical potentials' range or fixes them.", "With the Fermi level less than 0.36 eV below the conduction-band bottom its energy is below zero, so it would form until it had pushed the Fermi level back."], "on_the_method": {"known_error": "This sort of defect wasn't checked systematically, but donors' levels deeper than 0.1 eV were 0.4 eV from measured ones on average, and anion vacancies' 0.6 eV; formation energies were 0.5 eV off for Schottky and Frenkel pairs, nearly all in halides, and a like calculation of neutral oxygen vacancies was 0.8 eV off."}}, "run_times": {"this_property": ["Our DFT code, r²SCAN single point (8 atoms, 4×4×4 k-mesh): 7 s on 4 vCPUs (AMD EPYC).", "Our DFT code, HSE06 single point with band energies (8 atoms, 5×5×5 k-mesh, bands at 3 k-points): 78 s on 16 vCPUs (AMD EPYC).", "Our DFT code, r²SCAN single point with band energies (8 atoms, 5×5×5 k-mesh, bands at 4 k-points): 7 s on 4 vCPUs (AMD EPYC).", "Our DFT code, r²SCAN DFPT Γ-point phonons, permittivity and Born charges with their ground state (8 atoms, 245 k-points, 9×9×9 k-mesh for the density and further k-points of its own for the field's response): 98 s on 16 vCPUs (AMD EPYC).", "pydefect, finite-size charge corrections, 6 runs: 2 to 3 s each on 4 vCPUs (AMD EPYC), summing to 16 s.", "Its runs, timed or not, include those on the perfect crystal, and any on an element, but not those behind its hull of competing phases."]}}